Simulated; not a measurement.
{"formula": "UN", "space_group": "R-3m", "property": "the formation energy and the cohesive energy", "method": {"name": "the RPA on formation and cohesion, starting from the crystal as relaxed in r²SCAN", "program": "VASP 6.6.1", "as_run": ["VASP calculated the energy by the RPA, with exact exchange, on r²SCAN's orbitals, for the structure that r²SCAN relaxed, and moved no atom."], "by_quantity": ["formation energy: RPA"], "in_general": "Exact exchange plus correlation in the random-phase approximation (RPA), on r²SCAN's orbitals, for the relaxed crystal, its elements and most free atoms, without vibrations. It takes metals and magnets. In our tests it missed 41 measured formation enthalpies by 0.05 eV per atom on average, and r²SCAN by 0.07. Twelve light insulators' cohesive energies were 0.1 to 0.4 eV per atom below the measurements in Goldzak et al. (2022). VASP gives the exchange and correlation energies. In a second check, our DFT code repeats them for the crystal and most elements, but no free atom. Our own scripts combine and extrapolate runs with several cutoffs, k-meshes, boxes and frozen cores.", "caveats": ["In our two tests on magnetic alloys the RPA was no surer than r²SCAN: both came within 0.02 eV per atom of CoPt's measured formation enthalpy, and bound FePt about 0.1 too strongly.", "The error is judged from the changes with the k-mesh and from tests against a second program. It leaves out the RPA's own error.", "The RPA's orbitals, r²SCAN's and not PBEsol's, were chosen here partly because they matched measured energies and volumes slightly better, in tests that may have included this crystal."]}, "notes": ["VASP calculated the energy by the RPA, with exact exchange, on r²SCAN's orbitals, for the structure that r²SCAN relaxed, and moved no atom.", "In our two tests on magnetic alloys the RPA was no surer than r²SCAN: both came within 0.02 eV per atom of CoPt's measured formation enthalpy, and bound FePt about 0.1 too strongly.", "The error is judged from the changes with the k-mesh and from tests against a second program. It leaves out the RPA's own error. The calculations went as far as 125 k-points for UN, with reduced cutoffs on the finest mesh."], "caution": "Some of these results are doubtful; see the notes after them.", "structure": {"cell": {"a": 3.412, "c": 8.805}, "sites": [["U", "3a", 0, 0, 0], ["N", "3b", 0, 0, 0.5]], "relaxed_in": "r²SCAN", "starting_structure": "a measured one from the Crystallography Open Database"}, "values": {"formation_energy_by_the_RPA_in_eV_per_atom": -1.31, "cohesive_energy_by_the_RPA_in_eV_per_atom": null}, "notes_on_the_results": {"notes": ["Formation energy by the RPA: −1.31 ± 0.31 eV per atom, from α-U (space group Cmcm) and N₂ molecules, whose energies were found beforehand. VASP has no atomic dataset made for an actinide's empty states, spin–orbit coupling is left out, and the error has a rough allowance for both. In our tests VASP's RPA missed the measured formation enthalpies of seven relaxed compounds of Th, U, Np and Pu by 0.20 eV per atom on average, mostly by binding them too weakly, and r²SCAN by 0.07. Solid U is as r²SCAN+rVV10 relaxed it.", "r²SCAN itself gives a formation energy of −1.516 eV per atom.", "There is no cohesive energy by the RPA, since this set-up has no energy for a free atom of U. r²SCAN itself gives a cohesive energy of 6.64 eV per atom.", "UN was run with spin, in the magnetic order that it was relaxed in, and r²SCAN's orbitals give it up to 1.8 μB on an atom."], "on_the_method": {"caveats": ["VASP has no atomic dataset made for an actinide's empty states, spin–orbit coupling is left out, and the error has a rough allowance for both. In our tests VASP's RPA missed the measured formation enthalpies of seven relaxed compounds of Th, U, Np and Pu by 0.20 eV per atom on average, mostly by binding them too weakly, and r²SCAN by 0.07."], "uncertainty_of_the_calculation": {"formation energy": "0.31 eV per atom"}}}, "run_times": {"this_calculation": ["Choice of k-meshes: 1 s on 4 vCPUs (AMD EPYC).", "VASP, r²SCAN ground state, 2 runs (4 atoms, spin-polarised): 24 s (3×3×3 k-mesh) and 12 min (18×18×18 k-mesh) on 16 vCPUs (AMD EPYC).", "VASP, RPA@r²SCAN total energy with its ground state (4 atoms, 3×3×3 k-mesh, 540 eV cutoff, all bands, 360 eV response cutoff, spin-polarised): 25 min on 32 vCPUs (AMD EPYC).", "VASP, RPA@r²SCAN total energy at reduced cutoffs with its ground state, 2 runs (4 atoms, 400 eV cutoff, bands to 220 eV, 150 eV response cutoff, spin-polarised): 2.8 min (3×3×3 k-mesh) and 9.2 min (4×4×4 k-mesh) on 16 vCPUs.", "VASP, RPA@r²SCAN total energy at reduced cutoffs with its ground state (4 atoms, 5×5×5 k-mesh, 400 eV cutoff, bands to 220 eV, 150 eV response cutoff, spin-polarised): 18 min on 32 vCPUs (AMD EPYC).", "Together these used 30 vCPU-hours."]}}